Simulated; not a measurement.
{"material": "amorphous Si₆₅La₂₅Al₁₀ oxide", "family": "silicate glasses and oxynitrides", "design": {"base": "Si", "second": "La", "second_percent": 25, "third": "Al", "third_percent": 10, "fourth": null, "fourth_percent": 0, "nitrogen": 0}, "nominal_atomic_percent": {"Al": 3.54, "La": 8.85, "O": 64.6, "Si": 23.01}, "method": "One cell of this glass, which learned potentials quenched from the melt and DFT then relaxed. One cell's values scatter about the glass's. Springs kept the hot anions from pairing. So fast a quench leaves more disorder than a real glass has, and the composition may really crystallise or unmix. VASP then calculated the cells in r²SCAN+rVV10 at one k-point, without spin. A cell counts as relaxed if no force is over 0.15 eV/Å. A learned potential proposes how the ions follow a strain or a field, and directions in which it slides are pinned. That can leave one cell's modulus a fifth too high. The moduli are Voigt's averages, an upper bound. Neighbours are counted within 1.32 times the cation's usual distance to its three nearest anions, and their means are over the cations. The mean bond length averages each kind of bond's median. The formation energy is from the elements' crystals and molecules, whose runs had their own cutoff and k-meshes, with no correction. The electrons' responses are plain r²SCAN's. The spectrum is of independent electrons on a finer mesh, with the empty bands raised by HSE06's shift. Tauc's line is fitted where α is 30,000 to 200,000 per cm, and no gap is given where it ends well below the cells' lowest transitions. The index is at 633 nm, from ε∞ in a finite field, with that spectrum's dispersion.", "check_against_measurements": {"summary": "Against measurements on dense films and bulk glasses of oxides and oxynitrides, this method's mean error, and its root-mean-square error in a change, were: density 1% low and 5% (45 cases); Young's modulus 18% low and 21% (29 cases); index 1% high and 3% (34 cases); dielectric constant κ 3% low and 37% (76 cases); Tauc gap 13% low and 23% (31 cases, and 1 with no value). Over amorphous materials of all sorts, they were 1% high and 2% for 50 bond lengths, and 1% high and 13% for 53 coordination numbers. No formation energy or thermal conductivity was compared.", "properties": {"density": {"bar": "met", "least_change_taken_as_resolved": "12%"}, "Young's modulus": {"bar": "missed, with an error in a change of 21% (23% among films), against a bar of 11% and 64% for predicting no change", "least_change_taken_as_resolved": "26%"}, "refractive index": {"bar": "missed, with an error in a change of 4.1% among films, against a bar of 3.5% and 19% for predicting no change", "least_change_taken_as_resolved": "7%"}, "dielectric constant κ": {"bar": "missed, with an error in a change of 37% (45% among films), against a bar of 15% and 90% for predicting no change", "least_change_taken_as_resolved": "57%"}, "Tauc gap": {"bar": "missed, with an error in a change of 23%, against a bar of 9% and 39% for predicting no change", "least_change_taken_as_resolved": "26%"}, "mean bond length": {"bar": "missed, with an error in a change of 2.7% among films, against a bar of 2% and 22% for predicting no change", "least_change_taken_as_resolved": "4%"}, "mean coordination number": {"bar": "missed, with an error in a change of 13% (15% among films), against a bar of 10% and 69% for predicting no change", "least_change_taken_as_resolved": "17%"}}}, "atoms_in_the_cell": {"Al": 3, "La": 9, "O": 64, "Si": 23}, "density_g_per_cm3": 3.795, "youngs_modulus_gpa": 89.921, "mean_coordination": 4.857, "mean_bond_length_angstrom": 1.986, "formation_energy_ev_per_atom": -3.221, "bulk_modulus_gpa": 69.665, "shear_modulus_gpa": 34.992, "failures": [], "structure_from_the_learned_potential": {"cubic_cell_side_angstrom": 10.962, "positions_angstrom": {"Al": [[10.492, 5.977, 1.426], [6.382, 2.307, 8.004], [2.737, 9.288, 6.068]], "La": [[0.984, 8.739, 3.392], [10.496, 10.755, 0.116], [7.545, 4.783, 2.293], [3.504, 1.054, 10.594], [6.801, 10.069, 10.159], [9.059, 6.356, 5.987], [8.261, 6.291, 9.755], [2.902, 5.135, 1.472], [1.647, 1.195, 6.229]], "O": [[9.789, 8.567, 4.88], [1.885, 6.579, 9.063], [3.072, 7.98, 4.892], [5.546, 5.874, 1.69], [3.816, 10.659, 6.397], [9.152, 4.271, 6.768], [6.821, 4.591, 10.611], [9.945, 3.987, 9.176], [2.994, 3.48, 5.549], [10.641, 6.49, 10.618], [8.807, 6.761, 1.539], [4.667, 10.507, 9.042], [1.342, 3.915, 10.232], [10.228, 6.704, 8.072], [9.908, 5.247, 3.267], [0.339, 8.653, 9.448], [10.277, 2.837, 4.503], [2.838, 5.936, 6.384], [10.016, 4.355, 0.808], [0.373, 10.644, 7.801], [8.547, 2.297, 2.677], [10.078, 9.129, 1.96], [7.379, 8.942, 2.143], [10.182, 1.8, 7.389], [4.208, 8.002, 1.388], [5.803, 9.075, 7.242], [2.627, 9.837, 2.251], [3.434, 3.115, 2.954], [6.758, 0.5, 2.94], [7.252, 6.905, 7.601], [0.774, 4.94, 5.072], [1.277, 4.015, 7.467], [8.086, 0.462, 0.687], [7.782, 2.305, 5.19], [4.572, 6.975, 8.242], [3.845, 5.444, 4.064], [5.09, 9.502, 3.326], [1.687, 1.436, 4.034], [1.408, 10.044, 5.288], [2.347, 8.911, 7.725], [1.964, 1.607, 1.315], [10.564, 1.953, 10.748], [8.014, 2.475, 8.465], [3.455, 4.583, 8.743], [6.52, 2.604, 1.223], [4.261, 3.551, 0.335], [7.4, 9.626, 4.689], [8.675, 8.692, 10.78], [6.304, 7.614, 10.588], [1.044, 3.664, 2.726], [5.533, 3.346, 4.369], [1.806, 10.569, 9.958], [4.94, 10.483, 0.869], [7.455, 4.941, 4.716], [9.061, 10.864, 9.182], [5.306, 6.873, 5.793], [6.09, 0.763, 7.271], [2.543, 2.079, 8.561], [8.967, 10.417, 6.649], [5.661, 2.275, 9.629], [9.434, 0.327, 4.287], [6.142, 3.623, 6.858], [3.968, 6.299, 10.605], [1.086, 6.517, 2.06]], "Si": [[1.944, 4.628, 6.148], [8.954, 9.92, 5.115], [1.363, 9.675, 8.714], [8.741, 8.409, 1.405], [8.993, 1.885, 4.214], [6.651, 9.877, 3.279], [6.812, 3.618, 5.413], [0.324, 7.037, 9.252], [5.042, 10.538, 7.476], [10.677, 3.504, 10.556], [5.185, 6.995, 0.574], [4.016, 3.793, 4.294], [7.459, 1.394, 1.793], [3.455, 6.175, 9.061], [3.818, 6.609, 5.251], [9.318, 3.157, 7.899], [4.161, 9.539, 1.948], [2.164, 3.596, 8.824], [1.984, 2.258, 2.735], [9.769, 0.227, 7.812], [10.935, 4.169, 3.848], [5.776, 7.459, 7.262], [5.793, 3.357, 10.841]]}}, "structure_relaxed_by_dft": {"cubic_cell_side_angstrom": 10.95, "positions_angstrom": {"Al": [[10.473, 5.966, 1.431], [6.375, 2.305, 8.005], [2.73, 9.279, 6.046]], "La": [[0.98, 8.737, 3.383], [10.479, 10.728, 0.095], [7.527, 4.776, 2.312], [3.493, 1.057, 10.579], [6.787, 10.069, 10.153], [9.087, 6.353, 5.977], [8.246, 6.263, 9.73], [2.892, 5.139, 1.478], [1.632, 1.197, 6.23]], "O": [[9.773, 8.55, 4.868], [1.886, 6.567, 9.054], [3.066, 7.977, 4.87], [5.557, 5.872, 1.687], [3.802, 10.646, 6.386], [9.133, 4.257, 6.759], [6.821, 4.581, 10.597], [9.925, 3.99, 9.168], [2.998, 3.482, 5.547], [10.62, 6.47, 10.61], [8.794, 6.759, 1.539], [4.673, 10.505, 9.025], [1.338, 3.915, 10.214], [10.227, 6.69, 8.054], [9.896, 5.244, 3.262], [0.343, 8.633, 9.448], [10.28, 2.834, 4.509], [2.834, 5.942, 6.372], [10.01, 4.34, 0.82], [0.371, 10.631, 7.814], [8.536, 2.301, 2.689], [10.055, 9.135, 1.964], [7.359, 8.941, 2.142], [10.18, 1.797, 7.384], [4.209, 7.996, 1.383], [5.804, 9.071, 7.225], [2.611, 9.831, 2.24], [3.446, 3.096, 2.949], [6.735, 0.508, 2.952], [7.255, 6.899, 7.585], [0.771, 4.944, 5.069], [1.271, 4.009, 7.458], [8.077, 0.471, 0.697], [7.784, 2.301, 5.21], [4.57, 6.971, 8.222], [3.841, 5.434, 4.049], [5.066, 9.495, 3.332], [1.682, 1.444, 4.036], [1.383, 10.026, 5.291], [2.341, 8.886, 7.701], [1.954, 1.607, 1.306], [10.555, 1.941, 10.711], [8.009, 2.45, 8.46], [3.46, 4.576, 8.72], [6.504, 2.612, 1.239], [4.249, 3.554, 0.328], [7.384, 9.611, 4.69], [8.67, 8.699, 10.768], [6.305, 7.612, 10.571], [1.06, 3.671, 2.726], [5.542, 3.344, 4.381], [1.823, 10.537, 9.953], [4.933, 10.482, 0.872], [7.46, 4.943, 4.72], [9.029, 10.843, 9.168], [5.304, 6.871, 5.773], [6.074, 0.782, 7.236], [2.543, 2.07, 8.545], [8.962, 10.403, 6.638], [5.665, 2.251, 9.634], [9.425, 0.324, 4.279], [6.148, 3.642, 6.879], [3.974, 6.291, 10.591], [1.08, 6.507, 2.063]], "Si": [[1.944, 4.629, 6.142], [8.939, 9.908, 5.106], [1.37, 9.649, 8.705], [8.72, 8.406, 1.405], [8.99, 1.889, 4.226], [6.627, 9.872, 3.286], [6.82, 3.623, 5.431], [0.324, 7.017, 9.246], [5.04, 10.533, 7.452], [10.665, 3.498, 10.545], [5.186, 6.99, 0.571], [4.023, 3.783, 4.286], [7.444, 1.401, 1.807], [3.459, 6.168, 9.047], [3.815, 6.606, 5.23], [9.306, 3.149, 7.893], [4.151, 9.531, 1.946], [2.165, 3.592, 8.81], [1.99, 2.252, 2.731], [9.755, 0.226, 7.806], [10.929, 4.166, 3.842], [5.776, 7.453, 7.244], [5.787, 3.352, 10.836]]}}, "run_times": ["melt and quench on the learned potential PET-MAD-S 1.6 (with VASP's single points, to correct its pressure), 6 runs (99 to 104 atoms): 6,785 to 9,303 s each on 4 vCPUs (AMD EPYC).", "r²SCAN+rVV10 relaxation in VASP, 6 runs (99 to 104 atoms): 348 to 757 s each on 16 vCPUs (AMD EPYC, Intel Xeon).", "r²SCAN response to a field in VASP, 4 runs (99 to 104 atoms): 1,178 to 3,830 s each on 16 vCPUs (AMD EPYC, Intel Xeon).", "r²SCAN+rVV10 force constants in VASP, 4 runs (99 to 104 atoms): 703 to 1,180 s each on 16 vCPUs (AMD EPYC, Intel Xeon).", "r²SCAN+rVV10 elastic constants in VASP, 6 runs (99 to 104 atoms): 1,162 to 1,657 s each on 16 vCPUs (AMD EPYC, Intel Xeon).", "HSE06 levels in VASP, 4 runs (99 to 104 atoms): 199 to 418 s each on 16 vCPUs (AMD EPYC, Intel Xeon).", "r²SCAN optical spectrum in VASP, 4 runs (99 to 104 atoms): 700 to 1,193 s each on 16 vCPUs (AMD EPYC, Intel Xeon).", "r²SCAN response to a field in VASP (again, by damped steps, as the Born charges had missed their sum rule) (104 atoms): 1,356 s on 16 vCPUs (Intel Xeon)."]}